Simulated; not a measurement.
{"formula": "Fe2CoIr5", "space_group": "I4/mmm", "property": "electric field gradients and quadrupole couplings", "method": {"name": "r²SCAN", "program": "dft", "known_error": "These runs use the DFT code's usual PAW data, as the ground state did."}, "notes": ["The gradients are for atoms at rest. Vzz is the tensor's principal value of largest size. A coupling is the size of eQVzz/h, for the isotope's tabulated quadrupole moment Q (Stone, IAEA, INDC(NDS)-0833, 2021). A site's number counts its element's sites in the structure's order.", "Spin–orbit coupling is left out, which can move the gradients at and beside Ir. In our tests it moved some heavy elements' by next to nothing, and Bi's in Bi₂Se₃ by over half.", "The gradients are those of the magnetic state, whose order, uneven filling of the orbitals or slight distortion can give a site a gradient or an asymmetry that the structure's symmetry forbids. Where it makes a site's atoms differ, the largest is given. An NQR line leaves out the hyperfine field of that order, which would split it.", "The remaining notes are on the crystal's structure and ground state.", "r²SCAN puts the magnetic metals Cr, Fe and Co too low in energy beside many of their compounds, so one that has been made can seem unstable, most of all where that element is among its competing phases.", "r²SCAN can give a metal moments that are too large, or that the real one lacks, and can choose the wrong order."], "caution": "Some of these results are doubtful; see the notes after them.", "structure": {"cell": {"a": 5.385, "c": 7.411}, "sites": [["Fe", "4c", 0, 0.5, 0], ["Co", "2a", 0, 0, 0], ["Ir", "2b", 0, 0, 0.5], ["Ir", "8f", 0.25, 0.25, 0.25]], "relaxed_in": "r²SCAN", "starting_structure": "a calculated one from the Alexandria database"}, "values": {"sites": {"Fe": {"Vzz_1e21_V_per_m2": 1.49, "asymmetry": 0.09}, "Co": {"Vzz_1e21_V_per_m2": -2.64, "asymmetry": 0.0, "isotope": "59Co", "quadrupole_coupling_size_MHz": 26.8, "highest_NQR_line_MHz": 5.74}, "Ir1": {"Vzz_1e21_V_per_m2": -5.65, "asymmetry": 0.0, "Vzz_axis": "along c", "isotope": "191Ir", "quadrupole_coupling_size_MHz": 111, "highest_NQR_line_MHz": 55.7}, "Ir2": {"Vzz_1e21_V_per_m2": 7.52, "asymmetry": 0.6, "Vzz_axis": "at 29° to its shortest bond (to Co)", "isotope": "191Ir", "quadrupole_coupling_size_MHz": 148, "highest_NQR_line_MHz": 78.5}}}, "ground_state": {"method": "r²SCAN", "program": "dft", "energy_above_hull_meV_per_atom": 51, "magnetic_order": "antiferromagnetic"}, "notes_on_the_results": {"notes": ["By Löwdin's projections in the DFT code, Ir1's d orbitals hold 7.91 electrons, and dxy + dx²−y² − (dxz + dyz)/2 − dz² is +0.11, with z along the axis of Vzz; Ir2's d orbitals hold 8.01 electrons, and dxy + dx²−y² − (dxz + dyz)/2 − dz² is −0.13, with z along the axis of Vzz. These counts move charge from anions to cations, so they compare only between sites with like neighbours, and to about 0.03 electron. A positive imbalance makes Vzz more positive, but uneven p orbitals, which aren't counted, often outweigh it.", "The gradient at Ir1 and Ir2 is less sure than the known error says.", "At Fe and Co, a coarser mesh of k-points may change the gradient by up to a quarter, or by 0.04 × 10²¹ V/m² where it is small."]}, "run_times": {"this_property": ["r²SCAN single point with electric field gradients (16 atoms, 864 k-points, spin-polarised): 93 s on 16 vCPUs (Intel Xeon).", "r²SCAN single point with electric field gradients on a coarser k-mesh as a check (16 atoms, 400 k-points, spin-polarised): 2.2 min on 4 vCPUs (Intel Xeon).", "r²SCAN single point (16 atoms, 400 k-points, spin-polarised): 32 s on 16 vCPUs (AMD EPYC).", "Together these used 42 vCPU-minutes."]}}